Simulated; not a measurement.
{"formula": "Ba8CoNb6O24", "space_group": "P-3m1", "property": "electric field gradients and quadrupole couplings", "method": {"name": "r²SCAN+U (U = 2.3 eV on Co)", "program": "dft", "known_error": "In our tests on 74 crystals, none a known magnet or with a U, 83 quadrupole couplings lay typically 10% from the measured ones, but small ones can be far off, and in four salts with nearly degenerate d orbitals Fe's Mössbauer splittings were mostly 1.6 to 3 times too large."}, "notes": ["The gradients are for atoms at rest. Vzz is the tensor's principal value of largest size. A coupling is the size of eQVzz/h, for the isotope's tabulated quadrupole moment Q (Stone, IAEA, INDC(NDS)-0833, 2021). A site's number counts its element's sites in the structure's order.", "The gradients are those of the magnetic state, whose order, uneven filling of the orbitals or slight distortion can give a site a gradient or an asymmetry that the structure's symmetry forbids. Where it makes a site's atoms differ, the largest is given. An NQR line leaves out the hyperfine field of that order, which would split it.", "The remaining notes are on the crystal's structure and ground state.", "In our tests on oxides, the gap in r²SCAN with a U missed measured ones by 0.5 eV on average, and was about as often too wide as too narrow.", "r²SCAN+U can choose the wrong magnetic order, or give one to a crystal that really has none."], "caution": "The crystal's structure or ground state is in some doubt; see the notes after the results.", "structure": {"cell": {"a": 5.801, "c": 18.928}, "sites": [["Ba", "2c", 0, 0, 0.1857], ["Ba", "2d", "1/3", "2/3", 0.0616], ["Ba", "2d", "1/3", "2/3", 0.4559], ["Ba", "2d", "1/3", "2/3", 0.6824], ["Co", "1a", 0, 0, 0], ["Nb", "2c", 0, 0, 0.3853], ["Nb", "2d", "1/3", "2/3", 0.2535], ["Nb", "2d", "1/3", "2/3", 0.8786], ["O", "6i", 0.1637, 0.8363, 0.5707], ["O", "6i", 0.1692, 0.8308, 0.3072], ["O", "6i", 0.1726, 0.8274, 0.9342], ["O", "6i", 0.4988, 0.5012, 0.1871]], "relaxed_in": "r²SCAN+U (U = 2.3 eV on Co)", "starting_structure": "a calculated one from the Materials Project"}, "values": {"sites": {"Ba1": {"Vzz_1e21_V_per_m2": -1.31, "asymmetry": 0.05, "isotope": "137Ba", "quadrupole_coupling_size_MHz": 7.48, "highest_NQR_line_MHz": 3.74}, "Ba2": {"Vzz_1e21_V_per_m2": -0.48, "asymmetry": 0.54, "isotope": "137Ba", "quadrupole_coupling_size_MHz": 2.73, "highest_NQR_line_MHz": 1.43}, "Ba3": {"Vzz_1e21_V_per_m2": 0.81, "asymmetry": 0.03, "isotope": "137Ba", "quadrupole_coupling_size_MHz": 4.62, "highest_NQR_line_MHz": 2.31}, "Ba4": {"Vzz_1e21_V_per_m2": -4.02, "asymmetry": 0.02, "isotope": "137Ba", "quadrupole_coupling_size_MHz": 22.9, "highest_NQR_line_MHz": 11.5}, "Co": {"Vzz_1e21_V_per_m2": 9.69, "asymmetry": 0.11, "isotope": "59Co", "quadrupole_coupling_size_MHz": 98.4, "highest_NQR_line_MHz": 21.1}, "Nb1": {"Vzz_1e21_V_per_m2": 6.63, "asymmetry": 0.0, "Vzz_axis": "along c", "isotope": "93Nb", "quadrupole_coupling_size_MHz": 51.3, "highest_NQR_line_MHz": 8.55}, "Nb2": {"Vzz_1e21_V_per_m2": 2.69, "asymmetry": 0.05, "Vzz_axis": "along c", "isotope": "93Nb", "quadrupole_coupling_size_MHz": 20.8, "highest_NQR_line_MHz": 3.47}, "Nb3": {"Vzz_1e21_V_per_m2": 1.25, "asymmetry": 0.07, "Vzz_axis": "at 53° to its shortest bond (to O)", "isotope": "93Nb", "quadrupole_coupling_size_MHz": 9.64, "highest_NQR_line_MHz": 1.61}, "O1": {"Vzz_1e21_V_per_m2": -1.99, "asymmetry": 0.09, "isotope": "17O", "quadrupole_coupling_size_MHz": 1.23, "highest_NQR_line_MHz": 0.37}, "O2": {"Vzz_1e21_V_per_m2": 1.34, "asymmetry": 0.19, "isotope": "17O", "quadrupole_coupling_size_MHz": 0.83, "highest_NQR_line_MHz": 0.247}, "O3": {"Vzz_1e21_V_per_m2": 1.63, "asymmetry": 0.17, "isotope": "17O", "quadrupole_coupling_size_MHz": 1.01, "highest_NQR_line_MHz": 0.301}, "O4": {"Vzz_1e21_V_per_m2": 2.14, "asymmetry": 0.02, "isotope": "17O", "quadrupole_coupling_size_MHz": 1.33, "highest_NQR_line_MHz": 0.398}}}, "ground_state": {"method": "r²SCAN+U", "program": "dft", "energy_above_hull_meV_per_atom": 0, "magnetic_order": "ferromagnetic", "kind_of_order_is_decided_in_this_method": false}, "notes_on_the_results": {"notes": ["By Löwdin's projections, Nb1's d orbitals hold 3.14 electrons, and dxy + dx²−y² − (dxz + dyz)/2 − dz² is +0.11, with z along the axis of Vzz; Nb2's d orbitals hold 3.07 electrons, and dxy + dx²−y² − (dxz + dyz)/2 − dz² is +0.02, with z along the axis of Vzz; Nb3's d orbitals hold 3.10 electrons, and dxy + dx²−y² − (dxz + dyz)/2 − dz² is +0.01, with z along the axis of Vzz. These counts move charge from anions to cations, so they compare only between sites with like neighbours, and to about 0.03 electron. A positive imbalance makes Vzz more positive, but uneven p orbitals, which aren't counted, often outweigh it.", "The remaining notes are on the crystal's structure and ground state.", "The magnetic order is undecided, since the lowest states are too close to rank with confidence.", "The gap depends on the order: in r²SCAN+U and on the same k-points, another state, with opposed spins and no net moment, has a gap that is 0.20 eV wider.", "The electrons with a U may settle in several states, and this is the lowest that a search found in this cell."]}, "run_times": {"this_property": ["r²SCAN+U single point with electric field gradients (39 atoms, 80 k-points, spin-polarised): 92 s on 16 vCPUs (Intel Xeon).", "r²SCAN+U single point (39 atoms, 80 k-points, spin-polarised): 2.5 min on 16 vCPUs (Intel Xeon).", "Together these used 64 vCPU-minutes."]}}